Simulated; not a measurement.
{"formula": "Rb2WO2F4", "space_group": "C2/m", "property": "refractive index and optical absorption", "method": {"name": "r²SCAN by independent particles, moved to HSE06's gap, without excitons, local fields, phonons or spin–orbit coupling", "program": "dft", "known_error": "In our tests on 54 crystals with direct gaps over 1.2 eV, it missed the refractive index measured below the gap by 3% on average, while Abbe numbers were about a quarter too high, and absorption near the edge was often only half the measured."}, "notes": ["If p, d or f levels of W form a band edge, spin–orbit coupling mixes them, which can brighten a weak or forbidden transition, though not one that parity forbids, and can shrink the spread between polarisations.", "The onsets share the error of HSE06's gap. In our tests on 35 oxides of early transition metals to which it gave over 4 eV, HSE06's gap was always wider than the measured one, mostly an edge of absorption, by 1.0 eV on average.", "Coordinates of k are in the reciprocal axes of the conventional cell.", "The remaining notes are on the crystal's structure and ground state.", "The gap in r²SCAN is typically 20 to 30% too narrow, by our tests."], "structure": {"cell": {"a": 10.599, "b": 5.892, "c": 4.818, "beta": 91.46}, "sites": [["Rb", "4i", 0.3229, 0, 0.6937], ["W", "2a", 0, 0, 0], ["O", "4i", 0.1472, 0, 0.199], ["F", "8j", 0.0668, 0.2351, 0.7684]], "relaxed_in": "r²SCAN", "starting_structure": "a calculated one from the Materials Project"}, "values": {"refractive_index_at_long_wavelengths": 1.68, "electronic_permittivity": 2.83, "refractive_index_at_589_nm": 1.71, "refractive_index_at_589_nm_by_polarisation": {"at 30° from c": 1.58, "along b": 1.59, "at 31° from a": 1.94}, "birefringence_at_long_wavelengths": 0.328, "birefringence_at_589_nm": 0.363, "abbe_number": 34, "onset_of_direct_absorption_at_1_per_μm_eV": 4.28, "onset_above_band_gap_eV": 0.09, "onset_of_direct_absorption_at_10_per_μm_eV": 6.23, "direct_absorption_at_589_nm_per_μm": 0, "efficiency_of_an_ideal_solar_cell_0.5_μm_thick_by_direct_absorption_percent": 0.0}, "ground_state": {"method": "r²SCAN", "program": "dft", "energy_above_hull_meV_per_atom": 134, "magnetic_order": "none"}, "notes_on_the_results": {"notes": ["Every transition is moved up by 1.33 eV, which makes the least direct gap 4.21 eV, as in HSE06. That is also its band gap, to within 0.02 eV.", "The transition across r²SCAN's least direct gap, at the zone-boundary point k = (0, 0, 0.5), is forbidden or nearly so: its Kane energy 2|p|²/m is under 0.01 eV. The first transition at that point whose mean Kane energy is 1 eV or more lies 2.04 eV higher.", "Some polarisation reaches 1 per μm at 4.25 eV, and each has done so by 5.81 eV. But they don't all reach it at once until 6.45 eV.", "Up to 11 eV, the mean ε₂, smoothed by 0.1 eV, has 6 peaks, of which the lowest in energy and the most prominent are 0.27 at 4.7 eV, 12 at 6.5 eV, 2.9 at 7.8 eV and 1.6 at 9.6 eV.", "The remaining notes are on the crystal's structure and ground state.", "The crystal lies 134 meV per atom above another structure of this formula, one built by analogy with a form of Rb₂MoO₂F₄, in space group Ama2."]}, "run_times": {"this_property": ["HSE06 single point with band energies (9 atoms, 64 k-points, bands at 1 k-point): 6 s on 16 vCPUs (AMD EPYC).", "r²SCAN single point with independent-particle optics (9 atoms, 120 k-points, 60-point k-mesh for the optics, 72 bands, k·p interpolation between the k-points): 39 s on 4 vCPUs (Intel Xeon).", "r²SCAN single point with independent-particle optics (9 atoms, 120 k-points, 1 k-point for the optics, 21 empty bands): 16 s on 4 vCPUs (Intel Xeon).", "Together these used 5.3 vCPU-minutes."]}}